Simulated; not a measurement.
{"formula": "SmCo4B4", "space_group": "P4_2/n", "property": "altermagnetism and spin splitting", "method": {"name": "r²SCAN", "program": "our DFT code", "known_error": "Its classing of a given order agreed with a second analysis for all 137 antiferromagnets in our tests, so it is as sure as the calculated order and structure."}, "notes": ["The class leaves out the moments of the 4f electrons that are held in the core, and so holds only while those have no order of their own.", "The remaining notes are on the crystal's structure and ground state.", "Sm is calculated as trivalent, with its 4f electrons held in the core, so their moment and levels are left out. Its PAW file is pslibrary's, regenerated with an added f projector that was set by agreement with VASP."], "caution": "The crystal's structure or ground state is in some doubt; see the notes after the results.", "structure": {"origin_choice": 2, "cell": {"a": 6.981, "c": 3.768}, "sites": [["Sm", "2a", 0.25, 0.25, 0.25], ["Co", "8g", 0.1083, 0.6342, 0.1439], ["B", "8g", 0.0467, 0.9119, 0.1469]], "relaxed_in": "r²SCAN", "starting_structure": "a calculated one from the Materials Project"}, "values": {"is_altermagnet_without_4f_moments": false, "largest_spin_moment_within_a_sphere_without_4f_moments_μB": 0.47}, "ground_state": {"method": "r²SCAN", "program": "our DFT code", "energy_above_hull_meV_per_atom": 0, "magnetic_order_without_4f_moments": "antiferromagnetic", "kind_of_order_is_decided_in_this_method": false}, "notes_on_the_results": {"notes": ["In the calculated order, spins are parallel out to 2.55 Å, and opposed in half of the Co–Co pairs at 2.61 Å and in none at 2.64 Å. The real crystal's pattern can be another.", "It isn't an altermagnet, since a translation takes one spin's atoms to the other's, which makes the two spins' bands the same at every k-point. None of the orders that were searched is one.", "The remaining notes are on the crystal's structure and ground state.", "One compound that might be among its lowest competing phases, Sm₁₁Co₄₀B₄₀ (from the Materials Project, space group P-42_1c, with 182 atoms in its primitive cell), went uncalculated, so the energy above the hull may be too low.", "Learned potentials relaxed some other structures of this formula and put them higher, and DFT didn't calculate them, so one may still be lower.", "The magnetic order is undecided, since the lowest states are too close to rank with confidence. DFT often gives a metal weak moments, outside its 4f shells, that the real one lacks, so this one's may not be real. In the real crystal, ordered 4f spins can induce such weak moments, and set their order."]}}